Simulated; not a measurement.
{"series": "The ions of NbF3Clₙ, in the gas", "what_changes": "the number of Cl ligands, n", "about": "These values are gathered from the members' own records, and the series may have further members that aren't given here. A pair of members is compared in the methods that have both. The methods disagree on it if two put it in opposite orders, each by more than any stated margin, and it's otherwise too close to tell if one is within that margin. Signs are counted likewise. A percentage is null where the mean size is within the margin. Agreement between methods doesn't show that they're right.", "quantities": [{"quantity": "the vertical ionisation energy, in eV", "methods_and_checks": ["Single points in PySCF, in a triple-zeta basis with diffuse functions (quadruple zeta for CCSD(T)), on ωB97X-D3(BJ) structures, with a shared spin–orbit shift and, unless the value is vertical, zero-point energy. A member may never have been made. The check that follows covers only the members that are marked as within it. On 24 measured vertical ionisation energies of transition metals' compounds (d⁰ and d¹⁰ halides and oxides, metallocenes and two carbonyls), ωB97M-V is off by a mean of 0.22 eV (2.3%), which passes the limit of 5% that was set beforehand, as do its trends."], "members": [{"member": "NbF3", "note": "The singlet of NbF3 lies too close to its triplet to be sure of its spin.", "ωB97M-V": 8.75, "PBE0-D3(BJ)": 8.8, "r²SCAN-D4": 8.57, "B2GP-PLYP-D3(BJ)": 8.67, "CCSD(T)": 8.71}, {"member": "NbF3Cl2", "ωB97M-V": 12.62, "PBE0-D3(BJ)": 12.28, "r²SCAN-D4": 11.95, "B2GP-PLYP-D3(BJ)": 12.56, "CCSD(T)": 12.63}], "agreement": {"margin": 0.05, "all methods": {"on_each_member's_sign": {"agree": 2, "disagree": 0}, "on_each_pair's_order": {"agree": 1, "disagree": 0}}, "PBE0-D3(BJ) against ωB97M-V": {"on_each_member's_sign": {"agree": 2, "disagree": 0}, "on_each_pair's_order": {"agree": 1, "disagree": 0}, "mean_difference": -0.145, "mean_absolute_difference_as_percent_of_the_mean_size": 1.8, "mean_absolute_difference_in_changes_between_members_as_percent_of_their_mean_size": 10.1}, "r²SCAN-D4 against ωB97M-V": {"on_each_member's_sign": {"agree": 2, "disagree": 0}, "on_each_pair's_order": {"agree": 1, "disagree": 0}, "mean_difference": -0.425, "mean_absolute_difference_as_percent_of_the_mean_size": 4.0, "mean_absolute_difference_in_changes_between_members_as_percent_of_their_mean_size": 12.7}, "B2GP-PLYP-D3(BJ) against ωB97M-V": {"on_each_member's_sign": {"agree": 2, "disagree": 0}, "on_each_pair's_order": {"agree": 1, "disagree": 0}, "mean_difference": -0.07, "mean_absolute_difference_as_percent_of_the_mean_size": 0.7, "mean_absolute_difference_in_changes_between_members_as_percent_of_their_mean_size": 0.5}, "CCSD(T) against ωB97M-V": {"on_each_member's_sign": {"agree": 2, "disagree": 0}, "on_each_pair's_order": {"agree": 1, "disagree": 0}, "mean_difference": -0.015, "mean_absolute_difference_as_percent_of_the_mean_size": 0.2, "mean_absolute_difference_in_changes_between_members_as_percent_of_their_mean_size": 1.3}}}, {"quantity": "the adiabatic ionisation energy, in eV", "methods_and_checks": ["Single points in PySCF, in a triple-zeta basis with diffuse functions (quadruple zeta for CCSD(T)), on ωB97X-D3(BJ) structures, with a shared spin–orbit shift and, unless the value is vertical, zero-point energy. A member may never have been made. Each ion has the lowest form that any start reached. Other isomers weren't searched for, and may lie lower. The check that follows covers only the members that are marked as within it. On 23 measured adiabatic ionisation energies of transition metals' compounds (small oxides, carbonyls, Cp compounds and three monofluorides), ωB97M-V is off by a mean of 0.22 eV (2.9%), which passes the limit of 5% that was set beforehand, as do its trends."], "members": [{"member": "NbF3", "note": "The singlet of NbF3 lies too close to its triplet to be sure of its spin.", "ωB97M-V": 8.33, "PBE0-D3(BJ)": 8.33, "r²SCAN-D4": 8.19, "B2GP-PLYP-D3(BJ)": 8.29, "CCSD(T)": 8.32}, {"member": "NbF3Cl2", "ωB97M-V": 10.9, "PBE0-D3(BJ)": 10.75, "r²SCAN-D4": 10.73, "B2GP-PLYP-D3(BJ)": 10.92, "CCSD(T)": 10.99}], "agreement": {"margin": 0.05, "all methods": {"on_each_member's_sign": {"agree": 2, "disagree": 0}, "on_each_pair's_order": {"agree": 1, "disagree": 0}}, "PBE0-D3(BJ) against ωB97M-V": {"on_each_member's_sign": {"agree": 2, "disagree": 0}, "on_each_pair's_order": {"agree": 1, "disagree": 0}, "mean_difference": -0.075, "mean_absolute_difference_as_percent_of_the_mean_size": 0.8, "mean_absolute_difference_in_changes_between_members_as_percent_of_their_mean_size": 5.8}, "r²SCAN-D4 against ωB97M-V": {"on_each_member's_sign": {"agree": 2, "disagree": 0}, "on_each_pair's_order": {"agree": 1, "disagree": 0}, "mean_difference": -0.155, "mean_absolute_difference_as_percent_of_the_mean_size": 1.6, "mean_absolute_difference_in_changes_between_members_as_percent_of_their_mean_size": 1.2}, "B2GP-PLYP-D3(BJ) against ωB97M-V": {"on_each_member's_sign": {"agree": 2, "disagree": 0}, "on_each_pair's_order": {"agree": 1, "disagree": 0}, "mean_difference": -0.01, "mean_absolute_difference_as_percent_of_the_mean_size": 0.3, "mean_absolute_difference_in_changes_between_members_as_percent_of_their_mean_size": 2.3}, "CCSD(T) against ωB97M-V": {"on_each_member's_sign": {"agree": 2, "disagree": 0}, "on_each_pair's_order": {"agree": 1, "disagree": 0}, "mean_difference": 0.04, "mean_absolute_difference_as_percent_of_the_mean_size": 0.5, "mean_absolute_difference_in_changes_between_members_as_percent_of_their_mean_size": 3.9}}}, {"quantity": "the adiabatic electron affinity, in eV", "methods_and_checks": ["Single points in PySCF, in a triple-zeta basis with diffuse functions (quadruple zeta for CCSD(T)), on ωB97X-D3(BJ) structures, with a shared spin–orbit shift and, unless the value is vertical, zero-point energy. A member may never have been made. Each ion has the lowest form that any start reached. Other isomers weren't searched for, and may lie lower. The check that follows covers only the members that are marked as within it. On 36 measured adiabatic electron affinities of transition metals' compounds (mostly oxides and carbonyls, with only two halides), ωB97M-V is off by a mean of 0.20 eV (9.8%), which passes the limit of 12% that was set beforehand, as do its trends."], "members": [{"member": "NbF3", "note": "The methods disagree on the spin of NbF3⁻: the quartet is lower in PBE0-D3(BJ) and r²SCAN-D4, by up to 0.12 eV. The relaxed NbF3⁻ is taken as the doublet in every method. The singlet of NbF3 lies too close to its triplet to be sure of its spin.", "ωB97M-V": 1.06, "PBE0-D3(BJ)": 0.92, "r²SCAN-D4": 0.91, "B2GP-PLYP-D3(BJ)": 1.06, "CCSD(T)": 1.14}, {"member": "NbF3Cl2", "ωB97M-V": 2.9, "PBE0-D3(BJ)": 2.71, "r²SCAN-D4": 2.46, "B2GP-PLYP-D3(BJ)": 2.69, "CCSD(T)": 2.78}], "agreement": {"margin": 0.05, "all methods": {"on_each_member's_sign": {"agree": 2, "disagree": 0}, "on_each_pair's_order": {"agree": 1, "disagree": 0}}, "PBE0-D3(BJ) against ωB97M-V": {"on_each_member's_sign": {"agree": 2, "disagree": 0}, "on_each_pair's_order": {"agree": 1, "disagree": 0}, "mean_difference": -0.165, "mean_absolute_difference_as_percent_of_the_mean_size": 8.3, "mean_absolute_difference_in_changes_between_members_as_percent_of_their_mean_size": 2.7}, "r²SCAN-D4 against ωB97M-V": {"on_each_member's_sign": {"agree": 2, "disagree": 0}, "on_each_pair's_order": {"agree": 1, "disagree": 0}, "mean_difference": -0.295, "mean_absolute_difference_as_percent_of_the_mean_size": 14.9, "mean_absolute_difference_in_changes_between_members_as_percent_of_their_mean_size": 15.8}, "B2GP-PLYP-D3(BJ) against ωB97M-V": {"on_each_member's_sign": {"agree": 2, "disagree": 0}, "on_each_pair's_order": {"agree": 1, "disagree": 0}, "mean_difference": -0.105, "mean_absolute_difference_as_percent_of_the_mean_size": 5.3, "mean_absolute_difference_in_changes_between_members_as_percent_of_their_mean_size": 11.4}, "CCSD(T) against ωB97M-V": {"on_each_member's_sign": {"agree": 2, "disagree": 0}, "on_each_pair's_order": {"agree": 1, "disagree": 0}, "mean_difference": -0.02, "mean_absolute_difference_as_percent_of_the_mean_size": 5.1, "mean_absolute_difference_in_changes_between_members_as_percent_of_their_mean_size": 10.9}}}, {"quantity": "the peak of the total cross section for ionisation by electrons, in Å²", "methods_and_checks": ["The binary-encounter-Bethe (BEB) model, on PySCF's Hartree–Fock orbitals with its threshold moved to DFT's ionisation energy, or on G₀W₀'s levels from ωB97X-D3(BJ). Both have core potentials beyond Ne. On 1 measured peak cross section of a transition metal's compound, BEB on Hartree–Fock's levels is off by 0.30 Å² (2.0%), but that is too few to judge."], "members": [{"member": "NbF3", "note": "The singlet of NbF3 lies too close to its triplet to be sure of its spin.", "BEB on Hartree–Fock's levels": 6.8, "BEB on G₀W₀'s levels": 8.23}, {"member": "NbF3Cl2", "BEB on Hartree–Fock's levels": 11.3, "BEB on G₀W₀'s levels": 13.5}], "agreement": {"BEB on G₀W₀'s levels against BEB on Hartree–Fock's levels": {"on_each_member's_sign": {"agree": 2, "disagree": 0}, "on_each_pair's_order": {"agree": 1, "disagree": 0}, "mean_difference": 1.81, "mean_absolute_difference_as_percent_of_the_mean_size": 20.1, "mean_absolute_difference_in_changes_between_members_as_percent_of_their_mean_size": 17.1}}}, {"quantity": "the mean static electronic polarisability, in Å³", "methods_and_checks": ["ωB97M-V without its VV10 term, in PySCF, with all electrons in x2c-TZVPPall and diffuse functions. The polarisability is the electronic part alone, from the dipole in small static fields. The check that follows covers only the members that are marked as within it. On 16 measured polarisabilities (of hydrides, halides, three metallocenes and OsO4), ωB97M-V is off by a mean of 0.31 Å³ (3.6%), which passes the limit of 6% that was set beforehand, as do its trends."], "members": [{"member": "NbF3", "note": "The singlet of NbF3 lies too close to its triplet to be sure of its spin.", "ωB97M-V": 5.96}, {"member": "NbF3Cl2", "ωB97M-V": 10.6}]}]}